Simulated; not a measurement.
{"formula": "La6Co2Rh", "space_group": "P-31m", "property": "optical response and colour of a metal", "method": {"name": "r²SCAN+rVV10", "program": "dft", "known_error": "In our tests on 21 metals, its reflectance near 633 nm missed the measured one by 4 percentage points in the median, but by 19 to 28 in copper, TiN and AuAl₂, and in an earlier test by 38 in VN."}, "notes": ["The spectrum is that of independent particles, without local fields or spin–orbit coupling. The free electrons' damping isn't calculated, but taken as 0.1 eV. The transitions between bands are smeared by 0.1 eV, and their lifetimes, which would smooth peaks and dips, are left out.", "A reflectance is a flat surface's at normal incidence, and the colour is that of its mirror reflection in daylight. They and ε are means over polarisations. The film is free-standing and has that mean ε, and the sunlight is AM1.5G. The sphere is far smaller than the wavelength, and a value for a range is a mean over photon energy. The dip is the lowest clear local minimum from 390 to 750 nm, and its place is only rough.", "Local fields would change ε most for light polarised perpendicular to its layers. r²SCAN+rVV10 misplaces the f levels of La, so the transitions from or to them are unreliable.", "The lowest plasmon is taken as the first energy at which ε₁ rises through zero with an ε₂ under 2, or under 5 if that zero is sharp. The strongest peak of energy loss can lie far higher. Over 8 eV ε₁ often grazes zero, so the plasmon can be many eV wide, and another zero could have counted. Its energy hasn't been tested against measurement.", "The remaining notes are on the crystal's structure and ground state.", "r²SCAN puts the magnetic metals Cr, Fe and Co too low in energy beside many of their compounds, so one that has been made can seem unstable, most of all where that element is among its competing phases."], "structure": {"cell": {"a": 7.055, "c": 6.531}, "sites": [["La", "6k", 0.3434, 0, 0.2271], ["Co", "2c", "1/3", "2/3", 0], ["Rh", "1a", 0, 0, 0]], "relaxed_in": "r²SCAN+rVV10", "starting_structure": "a calculated one from the Alexandria database"}, "values": {"unscreened_plasma_energy_of_free_electrons_eV": 3.42, "polarisation_of_plasmon_and_onset": "none, as they are those of the mean ε", "lowest_plasmon_eV": 10.22, "interband_onset_eV": null, "reflectance_percent": {"450 nm": 55, "550 nm": 53, "633 nm": 52, "650 nm": 53}, "permittivity_at_633_nm": {"ε1": -0.92, "ε2": 17}, "dip_in_reflectance": {"wavelength_nm": 600, "reflectance_percent": 50}, "interband_ε2": {"0.5 eV": 42, "0.75 eV": 33, "1 eV": 38, "1.25 eV": 35, "1.5 eV": 25, "2 eV": 16, "3 eV": 14, "5 eV": 3.3}, "plasmonic_quality_−ε1/ε2_at_633_nm": 0.06, "colour_CIELAB": {"L*": 78, "a*": -2, "b*": -3, "C*": 3}, "sunlight_absorbed_by_an_opaque_piece_percent": 41, "daylight_through_a_10_nm_film_percent": 24, "width_of_hyperbolic_range_eV": 0.0, "absorption_of_a_small_sphere_in_water_um2_per_um3": {"400 to 700 nm": 15, "700 to 1350 nm": 5.2}, "mean_interband_ε2_from_800_to_2500_nm": 34}, "ground_state": {"method": "r²SCAN+rVV10", "program": "dft", "energy_above_hull_meV_per_atom": 117, "magnetic_order": "none"}, "notes_on_the_results": {"notes": ["The mean ε₁ first rises through zero at 0.76 eV, but with an ε₂ of 35 that is too damped to count as a plasmon. The lowest zero that is sharp, or has little loss, is the plasmon at 10.22 eV.", "Up to 8 eV, the mean ε₂ of the transitions between bands has a local peak of 4.2 at 5.5 eV. It is already over 1 at 0.3 eV, the lowest energy that is looked at, so no onset is given. A clear window, in which it stays under 1 just above the plasmon, is looked for only where the plasmon lies under 5 eV.", "At 633 nm, by axis, ε is −2.5 + 17i across c and 2.1 + 16i along c. Depending on the polarisation, it reflects 54% across c and 48% along c, a contrast of 6 points.", "Between 0.5 and 5 eV, a small sphere of it in water absorbs with its most prominent peak at 4.96 eV, where its cross-section for each volume is 158 μm² per μm³ and ε is −3.0 + 3.2i for the polarisation that absorbs most. The sphere's plasmon needs ε₁ near −3.5 and a small ε₂.", "From 1.57 eV to 2.50 eV, ε₁ is negative for one polarisation and positive for another, and that is the widest of several such stretches. But to count as hyperbolic it has to be larger in size than ε₂ in both, and no such range is 0.05 eV wide. Within that stretch it comes nearest at 2.37 eV, where ε is −4.2 + 19i across c and 4.3 + 20i along c."]}, "run_times": {"this_property": ["r²SCAN+rVV10 single point with independent-particle optics (9 atoms, 252 k-points, 224 bands, k·p interpolation between the k-points): 2.6 min on 4 vCPUs (AMD EPYC)."]}}